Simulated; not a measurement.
{"material": "Ga(010) on Sc-ended ScB₂(11−21) (aluminium diboride structure)", "family": "metal films on borides", "design": {"metal": "Ga(010)", "substrate": "ScB2(11-21):Sc"}, "interface": "Ga(010) on Sc-ended ScB₂(11−21) (aluminium diboride structure)", "metal_structure": "α-gallium", "model": "A clean film on a clean face, at 0 K. It is strained to a common cell with at least six of its atoms to a layer, and never to a smaller one or a multiple of that, even where the two lattices match, so it usually meets the face at many different sites. The work of adhesion is the work to part them, or twice the metal's surface energy if that is less. The contact angle follows from it by the Young–Dupré equation.", "method": "r²SCAN+rVV10 with PAW at 450 eV, in the DFT code. The learned potential PET-MAD searched for the face's reconstruction and the film's placing, and DFT relaxed the lowest that it found, with the ceramic's lower half held and the film's outer layers rigid. There is no dipole correction. Each material's crystal and surface energy, and an insulator's band edges, were calculated once beforehand, and aren't among this design's timed runs.", "check_against_measurements": {"summary": "The work of adhesion was compared with published wetting, mostly read at second hand (Samsonov 1973, Passerone 2006 and 2007, and others). Nearly all is of liquid drops, whose works were divided by 0.78, the median ratio of the liquids' measured tensions to the calculated surface energies. On 18 pairs, changes were 1.21 J/m² off, against 1.36 for predicting none. All 18 were calculated to wet fully, though 13 were measured at over 90°, perhaps on oxidised faces. Each value is then twice the metal's surface energy, whatever the substrate. With one disputed pair, Cu on TiB₂, the method is no better than predicting no change. The height is unchecked. Those pairs are all on TiB₂, ZrB₂ and HfB₂, so the other borides are unchecked, as are films of Sb, Bi and compounds.", "properties": {"work of adhesion": {"bar": "missed, with an error in a change of 1.21 J/m² where at most 0.45 was allowed, and 55% of signs right where 80% were needed", "least_change_taken_as_resolved": "1.3 J/m²"}}}, "warnings": ["This face's ending names its highest atoms, or an ionic crystal's highest cation, which needn't make up its whole outer plane."], "caution": "Some of these results are doubtful; see the notes after them.", "work_of_adhesion_J_per_m2": 2.64, "work_to_part_J_per_m2": 2.7, "work_to_part_before_sides_relax_J_per_m2": 3.06, "work_to_part_by_PET_MAD_J_per_m2": 2.35, "given_back_as_sides_relax_J_per_m2": {"film": 0.26, "ceramic": 0.1}, "contact_angle_degrees": 0, "metal_surface_energy_J_per_m2": 1.32, "ceramic_surface_energy_mean_of_both_faces_J_per_m2": 3.21, "first_layer_above_highest_ceramic_atom_angstrom": 1.09, "first_layer_to_nearest_ceramic_atom": {"Ga–B": {"least_angstrom": 2.15, "mean_angstrom": 2.38, "film_atoms": 6, "film_atoms_near_the_least": 4, "near_means_within_angstrom": 0.35}, "Ga–Sc": {"least_angstrom": 2.75, "mean_angstrom": 2.84, "film_atoms": 6, "film_atoms_near_the_least": 6, "near_means_within_angstrom": 0.35}}, "in_the_top_angstrom_of_a_cell_of_the_bare_face": "1 Sc and 2 B", "area_angstrom2": 62.8, "film_principal_strains": [0.0499, -0.0041], "angle_as_laid_between_film_shortest_in_plane_bond_and_face_shortest_repeat_degrees": 15.5, "k_mesh": [5, 2, 1], "crystals": ["ScB₂ is indexed in P6/mmm, with a = 3.139 Å, c = 3.518 Å, as DFT relaxed it. It started from the Crystallography Open Database's entry 1510831, which PET-MAD relaxed first.", "Ga is indexed in Cmce, with a = 4.461 Å, b = 7.564 Å, c = 4.491 Å, as DFT relaxed it."], "structure_relaxed_by_PET_MAD": {"cell_angstrom": [[4.715, 0.0, 0.0], [0.023, 13.328, 0.0], [0.0, 0.0, 29.089]], "elements": ["B", "B", "B", "B", "B", "B", "Sc", "Sc", "Sc", "B", "B", "B", "B", "B", "B", "Sc", "Sc", "Sc", "B", "B", "B", "B", "B", "B", "Sc", "Sc", "Sc", "B", "B", "B", "B", "B", "B", "Sc", "Sc", "Sc", "B", "B", "B", "B", "B", "B", "Sc", "Sc", "Sc", "B", "B", "B", "B", "B", "B", "Sc", "Sc", "Sc", "Ga", "Ga", "Ga", "Ga", "Ga", "Ga", "Ga", "Ga", "Ga", "Ga", "Ga", "Ga", "Ga", "Ga", "Ga", "Ga", "Ga", "Ga", "Ga", "Ga", "Ga", "Ga", "Ga", "Ga", "Ga", "Ga", "Ga", "Ga", "Ga", "Ga", "Ga", "Ga", "Ga", "Ga", "Ga", "Ga"], "positions_angstrom": [[3.6, 0.154, 5.5], [0.465, 4.597, 5.5], [2.044, 9.039, 5.5], [1.35, 3.343, 5.5], [2.93, 7.785, 5.5], [4.509, 12.228, 5.5], [1.134, 0.801, 5.827], [2.713, 5.244, 5.827], [4.293, 9.686, 5.827], [2.354, 2.756, 6.68], [3.934, 7.199, 6.68], [0.798, 11.642, 6.68], [3.385, 1.297, 6.68], [0.249, 5.739, 6.68], [1.829, 10.182, 6.68], [4.678, 3.302, 7.423], [1.542, 7.745, 7.423], [3.122, 12.187, 7.423], [4.462, 0.918, 8.109], [1.327, 5.36, 8.109], [2.906, 9.803, 8.109], [2.359, 3.898, 8.108], [3.938, 8.341, 8.108], [0.803, 12.783, 8.108], [2.09, 1.475, 8.812], [3.67, 5.918, 8.812], [0.534, 10.36, 8.812], [3.394, 3.501, 9.543], [0.265, 7.945, 9.553], [1.841, 12.39, 9.543], [4.434, 2.027, 9.545], [1.306, 6.472, 9.555], [2.883, 10.912, 9.543], [1.041, 4.064, 10.242], [2.631, 8.508, 10.256], [4.203, 12.956, 10.239], [0.754, 1.631, 10.999], [2.342, 6.078, 11.008], [3.924, 10.534, 10.991], [1.791, 0.179, 10.992], [3.368, 4.609, 10.999], [0.257, 9.053, 11.002], [3.11, 2.202, 11.726], [4.702, 6.632, 11.719], [1.57, 11.105, 11.7], [4.469, 4.197, 12.257], [1.334, 8.665, 12.318], [2.909, 13.107, 12.268], [0.746, 2.799, 12.268], [2.344, 7.218, 12.349], [3.917, 11.72, 12.269], [0.498, 0.35, 13.233], [2.073, 4.717, 13.236], [3.67, 9.313, 13.194], [2.69, 1.351, 14.658], [3.512, 6.763, 14.375], [1.28, 10.098, 14.392], [4.4, 3.179, 14.149], [5.803, 7.466, 14.189], [2.906, 11.981, 14.154], [0.211, 1.352, 16.091], [-1.132, 4.909, 15.957], [-0.579, 10.592, 15.936], [1.31, 3.703, 16.077], [2.548, 8.482, 16.014], [1.332, 12.41, 16.123], [2.331, 3.479, 18.383], [2.338, 7.922, 18.383], [2.346, 12.364, 18.383], [3.883, 1.258, 18.383], [3.89, 5.7, 18.383], [3.898, 10.143, 18.383], [-0.027, 3.479, 19.808], [-0.019, 7.922, 19.808], [-0.011, 12.364, 19.808], [1.525, 1.258, 19.808], [1.533, 5.7, 19.808], [1.541, 10.143, 19.808], [2.327, 1.258, 22.164], [2.335, 5.7, 22.164], [2.342, 10.143, 22.164], [3.886, 3.479, 22.164], [3.894, 7.922, 22.164], [3.902, 12.364, 22.164], [-0.031, 1.258, 23.589], [-0.023, 5.7, 23.589], [-0.015, 10.143, 23.589], [1.529, 3.479, 23.589], [1.537, 7.922, 23.589], [1.544, 12.364, 23.589]]}, "structure_relaxed_by_DFT": {"cell_angstrom": [[4.715, 0.0, 0.0], [0.023, 13.328, 0.0], [0.0, 0.0, 29.089]], "elements": ["B", "B", "B", "B", "B", "B", "Sc", "Sc", "Sc", "B", "B", "B", "B", "B", "B", "Sc", "Sc", "Sc", "B", "B", "B", "B", "B", "B", "Sc", "Sc", "Sc", "B", "B", "B", "B", "B", "B", "Sc", "Sc", "Sc", "B", "B", "B", "B", "B", "B", "Sc", "Sc", "Sc", "B", "B", "B", "B", "B", "B", "Sc", "Sc", "Sc", "Ga", "Ga", "Ga", "Ga", "Ga", "Ga", "Ga", "Ga", "Ga", "Ga", "Ga", "Ga", "Ga", "Ga", "Ga", "Ga", "Ga", "Ga", "Ga", "Ga", "Ga", "Ga", "Ga", "Ga", "Ga", "Ga", "Ga", "Ga", "Ga", "Ga", "Ga", "Ga", "Ga", "Ga", "Ga", "Ga"], "positions_angstrom": [[3.6, 0.154, 5.5], [0.465, 4.597, 5.5], [2.044, 9.039, 5.5], [1.35, 3.343, 5.5], [2.93, 7.785, 5.5], [4.509, 12.228, 5.5], [1.134, 0.801, 5.827], [2.713, 5.244, 5.827], [4.293, 9.686, 5.827], [2.354, 2.756, 6.68], [3.934, 7.199, 6.68], [0.798, 11.642, 6.68], [3.385, 1.297, 6.68], [0.249, 5.739, 6.68], [1.829, 10.182, 6.68], [4.678, 3.302, 7.423], [1.542, 7.745, 7.423], [3.122, 12.187, 7.423], [4.462, 0.918, 8.109], [1.327, 5.36, 8.109], [2.906, 9.803, 8.109], [2.359, 3.898, 8.108], [3.938, 8.341, 8.108], [0.803, 12.783, 8.108], [2.09, 1.475, 8.812], [3.67, 5.918, 8.812], [0.534, 10.36, 8.812], [3.384, 3.505, 9.527], [0.257, 7.95, 9.543], [1.837, 12.386, 9.528], [4.429, 2.02, 9.525], [1.306, 6.469, 9.546], [2.884, 10.902, 9.528], [1.048, 4.071, 10.246], [2.631, 8.51, 10.271], [4.208, 12.959, 10.24], [0.768, 1.632, 10.956], [2.356, 6.084, 10.999], [3.94, 10.535, 10.978], [1.795, 0.19, 10.967], [3.371, 4.628, 10.972], [0.256, 9.067, 10.997], [3.134, 2.22, 11.689], [4.736, 6.653, 11.722], [1.602, 11.125, 11.7], [4.472, 4.219, 12.235], [1.354, 8.695, 12.325], [2.914, 13.146, 12.26], [0.767, 2.792, 12.237], [2.386, 7.223, 12.346], [3.953, 11.724, 12.265], [0.527, 0.375, 13.18], [2.082, 4.706, 13.226], [3.706, 9.312, 13.16], [2.763, 1.314, 14.614], [3.585, 6.72, 14.344], [1.33, 10.096, 14.411], [4.41, 3.181, 14.127], [5.866, 7.47, 14.218], [2.956, 12.004, 14.154], [0.283, 1.292, 16.078], [-1.18, 4.878, 15.964], [-0.592, 10.554, 15.929], [1.299, 3.65, 16.066], [2.671, 8.45, 16.015], [1.346, 12.326, 16.11], [2.332, 3.472, 18.384], [2.34, 7.914, 18.384], [2.348, 12.357, 18.384], [3.884, 1.25, 18.384], [3.892, 5.693, 18.384], [3.9, 10.135, 18.384], [-0.025, 3.472, 19.809], [-0.017, 7.914, 19.809], [-0.01, 12.357, 19.809], [1.527, 1.25, 19.809], [1.534, 5.693, 19.809], [1.542, 10.135, 19.809], [2.328, 1.25, 22.166], [2.336, 5.693, 22.166], [2.344, 10.135, 22.166], [3.888, 3.472, 22.166], [3.896, 7.914, 22.166], [3.904, 12.357, 22.166], [-0.029, 1.25, 23.591], [-0.021, 5.693, 23.591], [-0.014, 10.135, 23.591], [1.531, 3.472, 23.591], [1.538, 7.914, 23.591], [1.546, 12.357, 23.591]]}, "work_of_adhesion_is_capped": "The calculated work to part is larger than the metal's own work of cohesion, so the work of adhesion is the latter. The work to part is the interface's, and a margin of under about 0.1 J/m² doesn't settle which would break first.", "notes_on_the_results": {"warnings": ["The first layer's atoms have moved sideways against one another by 1.2 Å in rms, so that layer has turned or rearranged under the rest of the film, and the results are for that structure. In PET-MAD this placing takes 2.35 J/m² to part, against a median of 2.35 for all 16.", "Relaxed from where they part, the two sides would give 2.77 J/m². The work to part is less, since a side lies lower when it's relaxed as it was first made.", "Ga(010) is a costly face of α-Ga (1.32 J/m², against 0.75 for (100) by the same method), so it overstates how strongly gallium can hold."]}, "run_times": ["search of a film's placings with PET-MAD (90 atoms): 110 s on 16 vCPUs (AMD EPYC).", "r²SCAN+rVV10 relaxation of a slab, 5 runs (36 to 90 atoms): 66 to 261 s each on 16 vCPUs (Intel Xeon)."]}